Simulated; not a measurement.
{"formula": "NaAsF6", "space_group": "R-3", "property": "Seebeck coefficient against doping and temperature", "of": {"carriers": "electrons"}, "method": {"name": "Boltzmann equation at a constant relaxation time, on HSE06's bands with spin–orbit coupling, as our own script fitted them to its levels and r²SCAN's", "program": "The DFT code and BoltzTraP2 26.3.1", "known_error": "In our only tests with gaps over 1 eV in r²SCAN, on three oxides and TiCoSb, whose gaps reach 2.2 eV, it fell short of all 14 measured coefficients, typically by a third."}, "notes": ["BoltzTraP2 interpolated the bands from 88 k-points that symmetry leaves distinct, and misses further points near the edges by about 1 meV.", "Each mass is that of one parabolic band with as many electrons and the same conductivity or Seebeck coefficient.", "The values without an axis are for grains of all orientations side by side.", "While one sign of carrier conducts, the coefficient depends on how the relaxation time changes with energy, and not on its length. The second set of values has scattering in proportion to the density of states, which in doped crystals missed measurements by more, nearly always falling short, and sometimes had the wrong sign.", "The highest power factor is sought among the dopings of 10¹⁷ to 10²¹ per cm³ that give the coefficient the carriers' own sign, and leave the Fermi level within 0.5 eV of the gap.", "Doping only moves the Fermi level in the static crystal's bands, which is crude at 10²¹ per cm³. Phonon drag and polarons are left out, and whether the crystal can be so doped or so heated isn't calculated.", "The remaining notes are on the crystal's structure and ground state.", "The gap of a halide in r²SCAN is typically 25 to 35% too narrow, by our tests."], "values": {"net_doping_per_cm3": [1e+18, 1e+19, 1e+20, 1e+21], "seebeck_coefficient_microvolt_per_K": {"300 K": [-476, -281, -111, -27], "600 K": [-567, -370, -183, -54], "900 K": [-621, -423, -231, -79]}, "seebeck_coefficient_with_scattering_by_density_of_states_microvolt_per_K": {"300 K": [-425, -233, -77, -9], "600 K": [-515, -318, -137, -20], "900 K": [-566, -368, -179, -32]}, "seebeck_coefficient_by_axis_microvolt_per_K": {"a": {"300 K": [-476, -281, -111, -27], "600 K": [-567, -370, -183, -54], "900 K": [-620, -423, -231, -78]}, "c": {"300 K": [-475, -280, -111, -28], "600 K": [-567, -370, -183, -55], "900 K": [-621, -423, -232, -79]}}, "conductivity_over_relaxation_time_1e18_per_ohm_m_s": {"300 K": [0.031, 0.31, 3.0, 24], "600 K": [0.03, 0.3, 2.9, 24], "900 K": [0.028, 0.28, 2.8, 23]}, "conductivity_over_relaxation_time_by_axis_1e18_per_ohm_m_s": {"a": {"300 K": [0.03, 0.3, 2.9, 23], "600 K": [0.029, 0.29, 2.8, 23], "900 K": [0.027, 0.27, 2.7, 22]}, "c": {"300 K": [0.033, 0.33, 3.2, 26], "600 K": [0.032, 0.32, 3.1, 25], "900 K": [0.03, 0.3, 2.9, 24]}}, "fermi_level_above_the_conduction_band_bottom_eV": {"300 K": [-0.08, -0.01, 0.08, 0.37], "600 K": [-0.21, -0.09, 0.05, 0.36], "900 K": [-0.37, -0.19, 0.01, 0.34]}, "conductivity_mass_in_electron_masses": {"300 K": [0.9, 0.9, 0.93, 1.2], "600 K": [0.94, 0.95, 0.97, 1.2], "900 K": [1.0, 1.0, 1.0, 1.2]}, "seebeck_mass_in_electron_masses": {"300 K": [0.87, 0.87, 0.88, 0.91], "600 K": [0.88, 0.88, 0.89, 0.92], "900 K": [0.89, 0.89, 0.9, 0.91]}, "highest_power_factor_over_relaxation_time_1e10_W_per_m_K2_s": {"300 K": 3.8, "600 K": 10, "900 K": 18}, "doping_at_that_power_factor_per_cm3": {"300 K": 7e+19, "600 K": 2e+20, "900 K": 3e+20}, "seebeck_coefficient_at_that_power_factor_microvolt_per_K": {"300 K": -130, "600 K": -140, "900 K": -146}, "gap_of_these_bands_eV": 8.29}, "structure": {"cell": {"a": 5.154, "c": 14.157}, "sites": [["Na", "3a", 0, 0, 0], ["As", "3b", 0, 0, 0.5], ["F", "18f", 0.0112, 0.2806, 0.571]], "relaxed_in": "r²SCAN", "starting_structure": "a calculated one from the Materials Project"}, "ground_state": {"method": "r²SCAN", "program": "dft", "energy_above_hull_meV_per_atom": 0, "magnetic_order": "none"}, "notes_on_the_results": {"notes": ["The bands are r²SCAN's, corrected by a fit to HSE06's own levels at 52 k-points. Near the edges the fit misses a point that is left out of it by about 1 meV, on average.", "The bands have a gap of 8.29 eV, against a gap of 6.68 eV in r²SCAN with spin–orbit coupling.", "Within 0.3 eV of their bottom, the conduction bands have minima at Γ (one valley)."]}, "run_times": {"this_property": ["r²SCAN+SOC single point with band energies, 2 runs (8 atoms, 98 k-points): 6 s (bands at 68 k-points) and 7 s (bands at 60 k-points) on 16 vCPUs (AMD EPYC).", "r²SCAN+SOC single point with band energies (8 atoms, 98 k-points, bands at 14 k-points): 10 s on 4 vCPUs (AMD EPYC).", "Gaussian-process model of a hybrid's correction to the bands, 3 runs: 1 to 2 s each on 4 vCPUs (AMD EPYC), summing to 5 s.", "HSE06+SOC single point with band energies, 2 runs (8 atoms, 4×4×4 k-mesh, light settings): 48 s (bands at 21 k-points) and 51 s (bands at 17 k-points) on 16 vCPUs (AMD EPYC).", "BoltzTraP2, band interpolation and Boltzmann transport (8 atoms, 10 bands, 88 irreducible k-points): 8 s on 4 vCPUs (AMD EPYC).", "BoltzTraP2, band interpolation and search for valleys (8 atoms, 10 bands, 88 irreducible k-points): 3 s on 4 vCPUs (AMD EPYC).", "Together these used 32 vCPU-minutes."]}}